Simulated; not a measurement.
{"material": "amorphous SiO₂ on InGaAs₂", "family": "amorphous insulators on silicon, germanium and other cubic channels", "design": {"channel": "InGaAs2", "host": "Si", "guest": null, "share": 0.4, "nitrogen": 0}, "what": "band alignment of amorphous SiO₂ and InGaAs₂(001), as the mean of 10 stacks", "method": "A stack is periodic, with two abrupt interfaces on InGaAs₂(001), and has no native oxide, interlayer, hydrogen or fixed charge. Both of the channel's faces end in Ga and In. The insulator has just enough extra anions to take the electrons of the faces' cut bonds. The channel is an unstrained, ordered cell of eight atoms, and not a random alloy. The insulator was melted and quenched between the faces by the learned potential PET-MAD, with every mass set to 25 u, under restraints that keep the channel whole, its back bonds free of anions, the anions apart and the film unpolarised. Then r²SCAN relaxed it for up to about eight steps at one k-point, with the channel's inner planes held, and lined up the two sides by the potentials at their atoms. The insulator's edges are medians over 6 cells of the glass alone, which PET-MAD quenched and r²SCAN relaxed. They are from PBE0 with 1/ε∞ of exact exchange, in one snapshot of PET-MAD's zero-point and 300 K vibrations. The channel's edges are HSE06's at r²SCAN's lattice, with the valence edge raised as spin–orbit coupling raises r²SCAN's. The code is our DFT code, but for the channel's lattice and spin–orbit shift and the glass's ε∞, which are VASP's. The optical permittivity is from r²SCAN in VASP.", "check_against_measurements": {"summary": "This method failed its check, against internal photoemission from one group on 12 channels and photoemission from seven groups on silicon. Between channels, a change in the insulator's conduction edge over the channel's valence edge was 0.68 eV off (root mean square), where 0.5 was allowed and predicting no change gives 0.70. A change of insulator was 0.69 eV off for electrons, against 0.64, and 0.87 for holes, against 0.92. Without silica, both were about twice as far off as predicting no change. Against internal photoemission, the conduction edges of insulators other than silica lay 0.5 eV too low on silicon, on average, and 0.5 eV too high on germanium. Barriers for holes were 0.7 eV too high on average, and Al₂O₃'s and HfO₂'s on silicon 0.9 to 2.3 eV too high. Nine of the alloy channels weren't compared, SiGe among them. The channel's gap, which the barrier for electrons subtracts, is unchecked, as are the density, the permittivity and the bonds.", "properties": {}}, "caveats": ["The potential feels no long-range field, and it sets where the ions near the interface end up, and so the interface's dipole. Melting eight pairs again in r²SCAN moved their mean barriers by up to 0.7 eV, and the standard errors leave that out.", "A stack has a gap if r²SCAN gives it over 0.3 eV at its one k-point. The others are averaged in, and the mean is unsound if they are the majority.", "By our own rule, a cell is partly crystallised if its cations' strongest Bragg peak is over half a perfect crystal's. Glassy ones have 0.15 to 0.4 of it, and some lie between.", "The hybrid's gaps of these glasses can miss those of real films by about 2 eV either way. Silica's is 9.9 eV against a measured 8.9 (Afanas'ev and Stesmans, 2000)."], "percent_of_stacks_with_a_gap": 90.0, "channel_gap_ev": 0.52, "values": {"electron_barrier_ev": 4.735, "hole_barrier_ev": 4.574, "insulator_gap_ev": 9.83, "density_g_cm3": 2.308, "optical_permittivity": 2.179}, "standard_errors_of_sampling": {"electron_barrier_ev": 0.193, "hole_barrier_ev": 0.177, "insulator_gap_ev": 0.192, "density_g_cm3": 0.033, "optical_permittivity": 0.02}, "standard_deviation_between_stacks_ev": 0.436, "with_the_glass_edges_from": {"r2scan": {"electron_barrier_ev": 3.533, "hole_barrier_ev": 2.086}, "hse06": {"electron_barrier_ev": 3.763, "hole_barrier_ev": 2.976}, "dielectric_dependent_pbe0_at_rest": {"electron_barrier_ev": 4.854, "hole_barrier_ev": 4.831}}, "partly_crystallised_but_counted_with_the_rest": {"stacks": "0 of 10", "cells_of_the_glass": "0 of 6"}, "definitions": "The barrier for holes is the channel's valence edge less the insulator's, and that for electrons is the insulator's conduction edge less the channel's. By our own rule, the glass's valence edge passes over one filled level for every 20 anions, which in oxides usually puts it 0.2 to 0.7 eV under the highest, and with nitrogen can put it further. Its conduction edge passes over up to as many empty levels that are spread over fewer than ten atoms.", "run_times": ["r²SCAN and HSE06 on the channel's crystal in our DFT code (8 atoms): 279 s on 16 vCPUs (AMD EPYC).", "melt, quench and vibrations of the glass with PET-MAD, 6 runs (117 atoms): 2,438 to 2,602 s each on 4 vCPUs (AMD EPYC).", "r²SCAN relaxation of the glass in our DFT code, 6 runs (117 atoms): 114 to 294 s each on 16 vCPUs (AMD EPYC, Intel Xeon).", "levels of the glass in our DFT code, once with HSE06 and twice with dielectric-dependent PBE0, 6 runs (117 atoms): 205 to 374 s each on 16 vCPUs (AMD EPYC, Intel Xeon).", "melt and quench of the insulator on the channel with PET-MAD, 10 runs (259 atoms): 742 to 1,656 s each on 16 vCPUs (AMD EPYC, Intel Xeon).", "r²SCAN relaxation of the stack in our DFT code, 10 runs (259 atoms): 201 to 949 s each on 16 vCPUs (AMD EPYC)."]}